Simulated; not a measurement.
{"formula": "HfZrO4", "space_group": "P-1", "property": "a dopant's or impurity's charge states, levels and formation energy", "of": {"defect": "Ga on Hf's site"}, "series": ["Guests on Hf's site in HfZrO4 (P-1)", "Ga on Hf's site in different crystals"], "results": {"r²SCAN": {"method": {"name": "r²SCAN supercell at one k-point, searched from several starting structures in PBEsol, corrected for its size, and set against HSE06's band edges, with the energies of the states that are stable or nearly so from a larger supercell of 144 atoms", "program": "VASP 6.6.1 for the supercells and the alignment of the band edges, and our DFT code for the host's permittivities, gap in HSE06 and competing phases, with our own scripts for the search, the relaxations and the size correction", "known_error": "As it's run here, 23 levels of single acceptors were 0.20 eV from measured ones on average, or 48% of their mean depth, and mostly too deep. It gave no value for 1 more, which may be the harder ones. The tests of the method as it's run here weren't blind: the calculation, and our rules for which values count, were refined after results on those cases had been seen, though nothing was fitted to them. With earlier builds and no larger supercell, a blind test missed our pass mark on 15 acceptors, whose depths were 0.20 eV from measured ones on average (75% of the mean depth), and mostly too large. Formation energies were checked only for 8 interstitial 3d metals in Si, and were 0.43 eV (16%) from measured ones on average, and mostly too low.", "formation_energies": "They are VASP's, all lowered by 0.22 eV, which is our DFT code's difference from it on single points at a charge of −1, each with its own elements. That is because VASP's PAW files here are lighter."}, "values": {"host_band_gap_in_HSE06_eV": 5.38, "stable_charges": [1, -1], "further_charges_may_be_stable": true, "transition_levels": [{"charges": "+1/-1", "above_valence_band_eV": 0.97, "below_conduction_band_eV": 4.41}], "formation_energy_with_fermi_level_at_valence_band_top_eV": {"+1": 1.56, "-1": 3.5}, "formation_energy_with_fermi_level_in_mid_gap_eV": 0.81, "growth_for_these_energies": {"favours_the_defect": "most", "chemical_potentials_from_elements_at_0_K_eV": {"Ga": -3.57, "Hf": -9.21}, "in_equilibrium_with": ["O₂ gas at 1000 K and 1 bar", "solid Ga₂O₃ from the Materials Project", "solid HfO₂ from the Materials Project"]}}, "bader_charges": {"method": "Bader's partition of r²SCAN's density in our DFT code, on VASP's structures and spins, in units of e. They are usually much smaller than formal charges.", "by_the_cell's_charge": {"+1": {"guest": 2.0, "atom_that_it_replaces": 2.73, "nearest_neighbours": [{"element": "O", "count": 5, "mean_charge": -1.34, "in_the_perfect_crystal": -1.36}]}, "−1": {"guest": 2.01, "atom_that_it_replaces": 2.73, "nearest_neighbours": [{"element": "O", "count": 6, "mean_charge": -1.34, "in_the_perfect_crystal": -1.35}]}, "−3": {"guest": 0.99, "atom_that_it_replaces": 2.73, "nearest_neighbours": [{"element": "O", "count": 5, "mean_charge": -1.32, "in_the_perfect_crystal": -1.35}]}}}, "second_code": {"method": "Our DFT code repeated the stable states in r²SCAN as single points on VASP's structures and spins, with its own PAW files and its own energies of the elements. It then searched each for a lower electronic state, with the spin free and the atoms held. The structures, the band edges, any change in a larger supercell and any hydrogen-like estimate are taken from the first calculation, so those aren't checked.", "levels_above_valence_band": {"(+1/−1)": {"VASP_eV": 0.97, "dft_eV": 1.01, "difference_as_percent_of_the_gap": 0.7}}, "formation_energy_from_the_elements_in_mid_gap": {"VASP_eV": 6.67, "dft_eV": 6.45, "difference_as_percent": -3.4}, "search_by_charge": {"+1": "It found no state more than 0.05 eV lower.", "−1": "It found no state more than 0.05 eV lower.", "−3": "It found no state more than 0.05 eV lower."}}}, "HSE06": {"method": {"name": "HSE06 supercell at one k-point, with the atoms relaxed from where r²SCAN left them after a search in PBEsol, and corrected for its size, with r²SCAN's changes of energy in a larger supercell of 144 atoms", "program": "Our DFT code, after the semilocal runs in VASP 6.6.1, with our own scripts for the search, the relaxations and the size correction", "known_error": "As it's run here, 22 levels of single acceptors were 0.12 eV from measured ones on average, or 29% of their mean depth. It gave no value for 2 more, which may be the harder ones. The tests of the method as it's run here weren't blind: the calculation, and our rules for which values count, were refined after results on those cases had been seen, though nothing was fitted to them."}, "values": {"host_band_gap_eV": 5.45, "stable_charges": null, "transition_levels": [{"charges": "+1/-1", "above_valence_band_eV": 1.15, "below_conduction_band_eV": 4.3}, {"charges": "-1/-3", "above_valence_band_eV": null, "below_conduction_band_eV": null}]}}, "DD-RSH-CAM": {"method": {"name": "DD-RSH-CAM supercell at one k-point, with the atoms relaxed from where r²SCAN left them after a search in PBEsol, and corrected for its size, with r²SCAN's changes of energy in a larger supercell of 144 atoms", "program": "Our DFT code, after the semilocal runs in VASP 6.6.1, with our own scripts for the search, the relaxations and the size correction", "known_error": "As it's run here, 20 levels of single acceptors were 0.53 eV from measured ones on average, or 122% of their mean depth, and mostly too deep. We count that as a miss. It gave no value for 4 more, which may be the harder ones. The tests of the method as it's run here weren't blind: the calculation, and our rules for which values count, were refined after results on those cases had been seen, though nothing was fitted to them."}, "values": {"host_band_gap_eV": 6.53, "stable_charges": null, "transition_levels": [{"charges": "+1/-1", "above_valence_band_eV": 1.87, "below_conduction_band_eV": 4.66}, {"charges": "-1/-2", "above_valence_band_eV": 6.11, "below_conduction_band_eV": 0.41}, {"charges": "-2/-3", "above_valence_band_eV": null, "below_conduction_band_eV": null}]}}}, "formation_energy_from_the_elements_in_mid_gap": {"about": "The guest comes from its element at 0 K, and any atom that it replaces returns to its own, so no compound limits their chemical potentials. The Fermi level is in the middle of HSE06's gap, and each method has its own lowest charge there. The elements have r²SCAN's structures and magnetic orders in each method, but for weak moments and moves worth under 0.05 eV, and any change that r²SCAN found in a larger supercell is added in each. Unless it's noted otherwise, the r²SCAN and rev-vdW-DF2 values are VASP's, shifted by our DFT code's difference from it on single points in r²SCAN. The HSE06 value comes from the same code and supercells as its levels, with no dispersion forces. The rev-vdW-DF2 value comes from single points in VASP on r²SCAN's structures and spins, at each charge within 0.5 eV of the lowest in r²SCAN. HSE06's and rev-vdW-DF2's formation energies haven't been checked against measurements. HSE06's value rests on elemental Hf, and a hybrid is poorly suited to a metal with partly filled d bands. The shift of VASP's values is 0.22 eV downwards.", "r²SCAN": {"program": "VASP, shifted towards our DFT code", "charge": -1, "energy_eV": 6.45}, "HSE06": {"program": "our DFT code", "charge": -1, "energy_eV": 6.45, "by_charge_with_fermi_level_at_valence_band_top_eV": {"+1": 6.87, "−1": 9.17}}, "rev-vdW-DF2": {"program": "VASP, shifted towards our DFT code", "charge": -1, "energy_eV": 6.12}, "agreement": {"on_the_sign": "they agree", "spread_eV": 0.33, "spread_as_percent_of_the_mean_size": 5}}, "explaining_quantities": {"about": "These are for the first supercell, and the charges that came out stable, except those whose energy is only an estimate. Each functional relaxes from the last one's structure, and stops once it's predicted to gain under 8 meV more (16 in r²SCAN, after its first step), so distances may be a few hundredths of an Å off its own minimum, or still the last one's. One k-point can split bonds that should be equal, by as much as 6% for a soft centre in a narrow gap, and so a splitting of that size doesn't show a real distortion. A guest's move off its site may be false too. Orbitals are Kohn–Sham ones at the supercell's one k-point, which misses the band edges, and count from that functional's own valence-band top with no correction for the cell's charge, so they aren't transition levels. The nearest atoms needn't all be bonded.", "host_band_edges_on_r²SCAN's_structure_with_the_mean_potentials_aligned": {"r²SCAN": {"valence_band_top_eV": 0.0, "conduction_band_bottom_eV": 4.29}, "HSE06": {"valence_band_top_eV": -0.7, "conduction_band_bottom_eV": 4.68}}, "host_static_permittivity_in_r²SCAN_principal_values": [15.5, 19.6, 21.4], "r²SCAN": {"moments_and_shares": "within VASP's atomic spheres", "nearest_atoms_of_the_replaced_atom_Å": {"O": [2.04, 2.05, 2.13, 2.14, 2.15, 2.23, 2.25]}, "by_charge": {"+1": {"nearest_atoms_Å": {"O": [1.93, 1.93, 1.96, 2.03, 2.3, 2.37, 3.16]}, "guest_off_its_site_Å": 0.16, "largest_move_of_a_host_atom_Å": 1.0, "the_cell's_moment_μB": 0, "highest_filled_orbital": {"eV": -0.01, "percent_on_the_guest": 0}, "lowest_empty_orbital": {"eV": 3.68, "percent_on_the_guest": 0}}, "-1": {"no_atom_moved_in_this_functional": true, "nearest_atoms_Å": {"O": [1.95, 2.0, 2.06, 2.07, 2.11, 2.22, 2.7]}, "guest_off_its_site_Å": 0.17, "largest_move_of_a_host_atom_Å": 0.28, "the_cell's_moment_μB": 0, "highest_filled_orbital": {"eV": 0.01, "percent_on_the_guest": 0}, "lowest_empty_orbital": {"eV": 4.42, "percent_on_the_guest": 10}}, "-3": {"is_settled": false, "nearest_atoms_Å": {"O": [2.06, 2.12, 2.25, 2.41, 2.47, 2.57, 2.65]}, "guest_off_its_site_Å": 0.16, "largest_move_of_a_host_atom_Å": 0.29, "the_cell's_moment_μB": 0, "highest_filled_orbital": {"eV": 3.71, "percent_on_the_guest": 47}, "lowest_empty_orbital": {"eV": 4.55, "percent_on_the_guest": 0}}}}, "HSE06": {"moments_and_shares": "Hirshfeld's and Voronoi's, in our DFT code", "nearest_atoms_of_the_replaced_atom_Å": {"O": [2.05, 2.06, 2.14, 2.14, 2.16, 2.24, 2.25]}, "by_charge": {"+1": {"is_settled": false, "nearest_atoms_Å": {"O": [1.91, 1.93, 2.01, 2.39, 2.39, 3.2]}, "guest_off_its_site_Å": 0.17, "largest_move_of_a_host_atom_Å": 1.03, "the_cell's_moment_μB": 0, "highest_filled_orbital": {"eV": -0.03, "percent_on_the_guest": 0}, "lowest_empty_orbital": {"eV": 5.52, "percent_on_the_guest": 1}}, "-1": {"is_settled": false, "nearest_atoms_Å": {"O": [1.93, 1.99, 2.04, 2.07, 2.11, 2.23, 2.71]}, "guest_off_its_site_Å": 0.17, "largest_move_of_a_host_atom_Å": 0.29, "the_cell's_moment_μB": 0, "highest_filled_orbital": {"eV": 0.01, "percent_on_the_guest": 0}, "lowest_empty_orbital": {"eV": 5.59, "percent_on_the_guest": 7}}, "-3": {"is_settled": false, "nearest_atoms_Å": {"O": [2.08, 2.14, 2.28, 2.47, 2.55, 2.64, 2.66]}, "guest_off_its_site_Å": 0.17, "largest_move_of_a_host_atom_Å": 0.35, "the_cell's_moment_μB": 0, "highest_filled_orbital": {"eV": 3.99, "percent_on_the_guest": 46}, "lowest_empty_orbital": {"eV": 5.72, "percent_on_the_guest": 0}}}}, "DD-RSH-CAM": {"moments_and_shares": "Hirshfeld's and Voronoi's, in our DFT code", "nearest_atoms_of_the_replaced_atom_Å": {"O": [2.05, 2.06, 2.13, 2.14, 2.15, 2.26, 2.26]}, "by_charge": {"+1": {"is_settled": false, "nearest_atoms_Å": {"O": [1.91, 1.93, 2.0, 2.39, 2.43, 3.2]}, "guest_off_its_site_Å": 0.18, "largest_move_of_a_host_atom_Å": 1.03, "the_cell's_moment_μB": 0, "highest_filled_orbital": {"eV": -0.03, "percent_on_the_guest": 0}, "lowest_empty_orbital": {"eV": 6.69, "percent_on_the_guest": 1}}, "-1": {"is_settled": false, "nearest_atoms_Å": {"O": [1.92, 1.98, 2.01, 2.06, 2.09, 2.26, 2.74]}, "guest_off_its_site_Å": 0.18, "largest_move_of_a_host_atom_Å": 0.31, "the_cell's_moment_μB": 0, "highest_filled_orbital": {"eV": 0.0, "percent_on_the_guest": 0}, "lowest_empty_orbital": {"eV": 6.71, "percent_on_the_guest": 6}}, "-2": {"is_settled": false, "nearest_atoms_Å": {"O": [1.94, 1.98, 2.57, 2.59, 2.61, 2.73]}, "guest_off_its_site_Å": 0.35, "largest_move_of_a_host_atom_Å": 0.27, "the_cell's_moment_μB": 1, "moment_on_the_guest_μB": 0.49, "highest_filled_orbital": {"eV": 4.28, "percent_on_the_guest": 46}, "lowest_empty_orbital": {"eV": 6.61, "percent_on_the_guest": 24}}, "-3": {"is_settled": false, "nearest_atoms_Å": {"O": [2.08, 2.14, 2.26, 2.52, 2.6, 2.66, 2.69]}, "guest_off_its_site_Å": 0.18, "largest_move_of_a_host_atom_Å": 0.36, "the_cell's_moment_μB": 0, "highest_filled_orbital": {"eV": 4.36, "percent_on_the_guest": 48}, "lowest_empty_orbital": {"eV": 6.8, "percent_on_the_guest": 0}}}}}, "structure": {"host": {"relaxed_in": "r²SCAN", "relaxed_by": "our DFT code", "cell": {"a": 5.133, "b": 5.204, "c": 5.312, "alpha": 89.89, "beta": 80.57, "gamma": 89.85}, "sites": [["Hf", "2i", 0.2229, 0.4587, 0.2084], ["Zr", "2i", 0.2246, 0.0427, 0.7095], ["O", "2i", 0.0505, 0.7554, 0.9784], ["O", "2i", 0.052, 0.7403, 0.4782], ["O", "2i", 0.4289, 0.167, 0.3435], ["O", "2i", 0.4318, 0.3345, 0.8447]], "starting_structure": "an ordered model of a disordered alloy, made by putting other elements into a structure from the Materials Project or the Crystallography Open Database and relaxing it with the learned potential PET-OMat"}, "defect_in_r²SCAN": {"supercell_vectors_Å": [[-6.006, 5.199, -5.218], [-6.042, -5.209, -5.214], [-3.35, 0.023, 10.493]], "the_16_nearest_atoms_from_the_guest_by_charge_Å": {"+1": [["O", 1.61, 0.87, -0.6], ["O", -0.64, 1.29, 1.28], ["O", 1.08, -1.55, 0.53], ["O", -1.29, -1.12, -1.09], ["O", -1.1, 1.49, -1.36], ["O", -1.23, -1.19, 1.64], ["O", 0.63, -0.65, -3.03], ["Zr", -2.2, 2.47, 0.29], ["Zr", 0.42, -2.23, 2.48], ["Zr", -2.2, -2.65, 0.34], ["Hf", -1.78, 0.32, 2.98], ["O", 2.16, 1.78, 2.11], ["Hf", -2.63, 0.36, -2.31], ["Hf", 2.53, 0.38, -2.42], ["O", -3.42, 1.02, -0.46], ["Zr", -0.56, -2.38, -2.72]], "-1": [["O", 1.64, 1.03, -0.2], ["O", 0.99, -1.53, 0.83], ["O", 0.68, -0.71, -1.81], ["O", -0.74, 1.25, 1.48], ["O", -1.61, -1.11, -0.79], ["O", -1.2, 1.5, -1.12], ["O", -1.38, -1.26, 1.95], ["Hf", 2.38, 0.36, -2.08], ["Zr", -0.53, -2.2, -2.46], ["Zr", -2.29, 2.47, 0.55], ["Hf", -2.75, 0.37, -2.04], ["Zr", 0.33, -2.19, 2.74], ["Zr", -2.29, -2.62, 0.58], ["O", 1.2, 1.86, -2.8], ["Hf", -1.86, 0.32, 3.17], ["O", -3.54, 1.03, -0.18]], "-3, not settled": [["O", 1.76, 1.02, -0.31], ["O", 1.03, -1.69, 0.76], ["O", 0.65, -0.73, -2.03], ["O", -0.89, 1.54, 1.63], ["O", -1.39, 1.62, -1.26], ["O", -1.92, -1.29, -1.12], ["O", -1.43, -1.22, 1.87], ["Hf", 2.32, 0.37, -2.16], ["Zr", 0.31, -2.19, 2.62], ["Zr", -0.61, -2.18, -2.59], ["Zr", -2.35, 2.51, 0.47], ["Zr", -2.31, -2.58, 0.45], ["Hf", -2.79, 0.36, -2.13], ["O", 1.15, 1.9, -2.87], ["Hf", -1.9, 0.38, 3.09], ["O", 2.05, 1.9, 2.37]]}}}, "notes": {"on all the methods": ["Charges from +1 to −3 were calculated, in a supercell of 72 atoms whose images lie 9.5 Å apart. There, at one mean-value k-point, away from Γ, VASP relaxed 77 defect structures with PBEsol, and then, with r²SCAN, the best at each charge that the defect held. A relaxation stops, often at its first step in the second functional, once it is predicted to gain under 4 meV more in the first or 8 meV in the second (16 after its first step), and that gain is counted. One that runs out of steps may have up to 50 meV left. The size correction (after Kumagai and Oba) uses a static permittivity of 16 to 21 by axis. Of the structures in PBEsol, 24 began from random distortions, at charges of +1, −1, −2 and −3, and eight of these came to no usable end. Where PBEsol left other forms near the best there, the lowest few were relaxed in r²SCAN too. Last, three in PBEsol began from the best structure of a nearby charge. That stage, with its finds carried to nearby charges, lowered the first supercell's own state by 0.12 eV at +1.", "This Ga has no valence electron left to give once the defect's charge is −1, so at +1 the further holes are on the host's atoms.", "Only the nearest neighbours are listed, so longer bonds may be left out.", "Every value leaves out spin–orbit coupling, which in r²SCAN hardly changes the host's gap.", "The host was relaxed with its symmetry kept. On a coarser k-mesh that both codes took, VASP's gap with the supercell's PAW files differs from our DFT code's in HSE06 by −0.027 eV (−0.5%), and in DD-RSH-CAM by −0.047 eV (−0.7%). The conduction-band bottom is set by our DFT code's gap, so depths below it from VASP's cells would change by as much against VASP's own.", "DD-RSH-CAM's share of exact exchange comes from the electronic permittivity in r²SCAN, and wasn't made self-consistent. Fitted to the screening in the random-phase approximation on r²SCAN's bands, its inverse range is 1.49 Å⁻¹.", "The search can still miss a lower structure. In 91 settled defects of a random sample, twelve further random starting structures at each charge that they held lowered the least energy at some Fermi level by over 0.1 eV in 11, in r²SCAN's first supercell. The median of those falls was 0.4 eV (17% of the gap), and the largest 1.9 eV. Counting unstable charges too, 27 of 424 states fell by over 0.1 eV. This record's values include no such further random structures.", "At a charge of +1, the stage with random starts replaced the search's earlier state, for a gain of under 0.5 eV. That earlier state didn't go on to any larger supercell or hybrid, where it could be the lower. ", "To scale any error here, 0.1 eV is 1.9% of this crystal's gap in HSE06. The tests and other runs of ours that the methods' notes cite mostly used earlier builds of the programs."], "on r²SCAN": ["Aligned by the mean electrostatic potential, HSE06's valence-band top lies 0.70 eV below r²SCAN's, and its conduction-band bottom 0.39 eV above r²SCAN's, whose gap is 4.29 eV with the supercell's settings. Unless it is said below, a deep level stays put while those edges move, so its depth changes by that edge's shift.", "With r²SCAN, VASP also relaxed the states that are stable or nearly so in a larger supercell, of 144 atoms whose images lie 12.4 Å apart, and corrected them likewise. That changed their energies by +0.09 eV at +1, +0.01 eV at 0 with the hole trapped, +0.03 eV at −1 and 0.00 eV at −3. One more state was run in that cell, but at a charge of −2, a carrier that was held in the first cell didn't stay localised there by our test, which can be too strict, so its energy is less sure. The results include those changes, while the structures and the relaxation that follows a capture are the first cell's. Any other charge takes the change of the nearest one that was repeated without a trapped carrier. Counting from the valence-band top, the first cell alone gave (+1/−1) at 1.00 eV; (−1/−3) at 5.27 eV. Not all of that is settled.", "The level (+1/−1) takes more than one electron at once, but there the charge 0 lies 0.02 eV higher with its hole self-trapped (and its self-interaction taken out), so near that a negative U isn't shown.", "At a charge of −1, it has 6 O at 1.95 to 2.22 Å, where Hf had 7 O at 2.04 to 2.25 Å (of which 1 O is now 2.70 Å away). At a charge of +1, it has 6 O at 1.93 to 2.37 Å, where Hf had 7 O at 2.04 to 2.25 Å (of which 1 O is now 3.16 Å away), and one O atom has moved 1.0 Å away from the defect's site, and two O have formed a bond of 1.50 Å. At a charge of −3, it has 5 O at 2.06 to 2.47 Å, where Hf had 7 O at 2.04 to 2.25 Å (of which 2 O are now 2.57 to 2.65 Å away).", "The following capture's numbers are only for information, and aren't settled, since one of its two states is never stable. At a charge of 0 the defect can capture an electron from the conduction-band bottom, which frees 4.43 eV. The atoms then move, by 2.5 amu^½ Å in mass-weighted distance, and give 1.16 eV to phonons, so the emission peaks at 3.27 eV. Of that relaxation, 0.35 eV is the correction for the cell's size, mostly for the ions' polarisation beyond it. The motion and its forces are only those within the cell. By the forces that set off that motion, the phonons' mean energy is 51 meV, and so the Huang–Rhys factor is 23. That makes the band 0.57 eV wide at half its height in the cold, and 0.66 eV at 300 K. The two states' parabolas cross 2.3 eV up, which is the classical barrier to capture without light. Any error in HSE06's gap passes into these energies. This capture is at the level (0/−1), 0.95 eV above the valence-band top and 4.43 eV below the conduction-band bottom. That isn't among the levels above, since the state at a charge of 0 misses being stable by 0.02 eV where it comes nearest. In that state the hole traps itself. 75% of its orbital is on one O. The O's bond to Ga, of 2.00 Å, lengthens by 0.07 Å, and its 2 bonds to Zr, of 2.09 to 2.13 Å, lengthen by between 0.14 and 0.19 Å.", "At a charge of −3, but for the move of the conduction-band bottom to HSE06's, electrons are bound hardly more deeply than in the perfect crystal, if at all, and may lie on the host. So that charge isn't counted. Whether a charge more negative than −1 is stable isn't known, since that turns on an energy that this method can't give.", "These numbers aren't settled, and are only for information. With the Fermi level at the valence-band top, the formation energy came out at 8.78 eV at a charge of −2 and 14.01 eV at −3. Counted from the valence-band top, the runs put the level (−1/−3) at 5.25 eV.", "With the Fermi level at the valence-band top, the formation energy is 2.56 eV at a charge of 0. By these runs that charge is never stable.", "O₂ is taken as no richer than at 1000 K and 1 bar, and all else is at 0 K. With the Fermi level less than 1.88 eV below the conduction-band bottom its energy is below zero, so it would form until it had pushed the Fermi level back.", "HSE06 often makes so wide a gap too narrow, by a few tenths of an eV or, in the widest, by over 2 eV, so levels may lie further from one edge or both than is given, and one just inside the true gap may be missed. The edges' error also passes into the formation energies of charged states, and of those with a shallow or localised carrier.", "The chemical potentials rest on energies at 0 K in r²SCAN, by our DFT code, of the elements, the host and any competing phases, each relaxed within its symmetry and searched for lower magnetic states in small cells. Those phases were picked from lists of known and predicted crystals by earlier calculations and learned potentials' estimates, so one may have been missed. Unmeasured cells that seem to be only the host with a little of the guest weren't counted.", "Between the charges +1 and −1 this Ga's Bader charge changes by only 0.01 e, so the carriers that make that difference probably lie mostly on the host's atoms."], "on HSE06": ["Our DFT code then relaxed the perfect cell and five of the defect's structures in HSE06, on the same lattice. The perfect cell's atoms moved by up to 0.02 Å, which gained 0.10 eV, and the defect's structures were given the same moves beforehand. The valence-band top and the gap of 5.45 eV are HSE06's by our DFT code for the crystal's own cell, whose atoms were relaxed likewise, but on a k-mesh and with its symmetry kept. That widened the gap by 0.07 eV.", "The study in r²SCAN has these doubts. At a charge of −3, but for the move of the conduction-band bottom to HSE06's, electrons are bound hardly more deeply than in the perfect crystal, if at all, and may lie on the host. So that charge isn't counted. Whether a charge more negative than −1 is stable isn't known, since that turns on an energy that this method can't give. The hybrid started only from its structures, so a level beside a charge of −3 isn't settled here either.", "At each structure's end our DFT code searched for a lower electronic state, with the net spin free. The atoms were held in that search, so it can miss a state that is lower only once they have moved. For the states that count it found none more than 0.03 eV lower.", "With r²SCAN, VASP also relaxed the states that are stable or nearly so in a larger supercell, of 144 atoms whose images lie 12.4 Å apart, and corrected them likewise. That changed their energies by +0.09 eV at +1, +0.01 eV at 0, +0.03 eV at −1 and 0.00 eV at −3. One more state was run in that cell, but at a charge of −2, a carrier that was held in the first cell didn't stay localised there by our test, which can be too strict, so its energy is less sure. HSE06 wasn't run in that cell, and its energies at those charges are given the same changes. Any other charge takes the change of the nearest one that was repeated without a trapped carrier. Where its own hole is spread and not trapped, that state takes the change of the one without it.", "As the Fermi level rises through the gap, the defect's charge seems to go from +1 to −1, then −3. (+1/−1) lies 1.15 eV above the valence-band top and 4.30 eV below the conduction-band bottom. It takes more than one electron at once (negative U), and there the charge 0 lies 0.38 eV higher. (−1/−3) isn't settled, and came out 5.37 eV above the valence-band top and 0.08 eV below the conduction-band bottom. It takes more than one electron at once, but there the charge −2 lies 0.01 eV higher, so near that a negative U isn't shown.", "Counting from the valence-band top, the study from r²SCAN's energies, in HSE06's gap of 5.38 eV on r²SCAN's structure, has (+1/−1) at 0.97 eV; (−1/−3) at 5.25 eV. Not all of that study's levels are settled.", "At a charge of −1, it has 6 O at 1.93 to 2.23 Å, where Hf had 7 O at 2.05 to 2.25 Å (of which 1 O is now 2.71 Å away). At a charge of +1, it has 6 O at 1.90 to 2.39 Å, where Hf had 7 O at 2.05 to 2.25 Å (of which 1 O is now 3.20 Å away), and one O atom has moved 1.0 Å away from the defect's site, and two O have formed a bond of 1.44 Å. At a charge of −3, it has 4 O at 2.08 to 2.47 Å, where Hf had 7 O at 2.05 to 2.25 Å (of which 3 O are now 2.55 to 2.66 Å away).", "The defect's own relaxation in HSE06 gained 0.06 eV at +1, 0.03 eV at 0, 0.02 eV at −1, 0.19 eV at −2 and 0.04 eV at −3.", "The following capture's numbers are only for information, and aren't settled, since one of its two states isn't counted as stable. At a charge of 0 the defect can capture an electron from the conduction-band bottom, which frees 4.67 eV. The atoms then move, by 2.9 amu^½ Å in mass-weighted distance, and give 1.41 eV to phonons, so the emission peaks at 3.26 eV. Of that relaxation, 0.36 eV is the correction for the cell's size, mostly for the ions' polarisation beyond it. The motion and its forces are only those within the cell. By the forces that set off that motion, the phonons' mean energy is 50 meV, and so the Huang–Rhys factor is 29. That makes the band 0.62 eV wide at half its height in the cold, and 0.72 eV at 300 K. The two states' parabolas cross 1.9 eV up, which is the classical barrier to capture without light. Any error in HSE06's gap passes into these energies. This capture is at the level (0/−1), 0.78 eV above the valence-band top and 4.67 eV below the conduction-band bottom. That isn't among the levels above, since the state at a charge of 0 misses being stable by 0.38 eV where it comes nearest. In that state, with one unpaired electron and 82% of the atoms' spin on one O, it has 6 O at 1.91 to 2.12 Å, where Hf had 7 O at 2.05 to 2.25 Å (of which 1 O is now 2.81 Å away), and lies 0.3 Å off the site.", "That near the conduction-band bottom, and at so high a charge, (−1/−3) may not lie in the gap at all, given the error of the correction for the cell's size.", "HSE06 often makes so wide a gap too narrow, by a few tenths of an eV or, in the widest, by over 2 eV, so levels may lie further from one edge or both than is given, and one just inside the true gap may be missed."], "on DD-RSH-CAM": ["Our DFT code then relaxed the perfect cell and five of the defect's structures in DD-RSH-CAM, on the same lattice. The perfect cell's atoms moved by up to 0.06 Å, which gained 0.20 eV, and the defect's structures were given the same moves beforehand. The valence-band top and the gap of 6.53 eV are DD-RSH-CAM's by our DFT code for the crystal's own cell, whose atoms were relaxed likewise, but on a k-mesh and with its symmetry kept. That widened the gap by 0.14 eV. DD-RSH-CAM's share of exact exchange falls from 100% at short range to 21% at long range, which is the inverse of the crystal's electronic permittivity, and is half way between at 0.3 Å. Where a band edge is made of d levels whose shell isn't full, DD-RSH-CAM's gap can be far too wide: by 1 to 3 eV in the monoxides from MnO to NiO (Liu et al., 2020, J. Phys.: Condens. Matter 32, 015502). In our tests it is 0.7 eV too wide in TiO₂, whose shell is empty, and in LiCoO₂, whose cobalt has no moment, it is 6.5 eV where HSE06 gives 4.2.", "The study in r²SCAN has these doubts. At a charge of −3, but for the move of the conduction-band bottom to HSE06's, electrons are bound hardly more deeply than in the perfect crystal, if at all, and may lie on the host. So that charge isn't counted. Whether a charge more negative than −1 is stable isn't known, since that turns on an energy that this method can't give. The hybrid started only from its structures, so a level beside a charge of −3 isn't settled here either.", "At each structure's end our DFT code searched for a lower electronic state, with the net spin free. The atoms were held in that search, so it can miss a state that is lower only once they have moved. For the states that count it found none more than 0.03 eV lower.", "With r²SCAN, VASP also relaxed the states that are stable or nearly so in a larger supercell, of 144 atoms whose images lie 12.4 Å apart, and corrected them likewise. That changed their energies by +0.09 eV at +1, +0.01 eV at 0, +0.03 eV at −1 and 0.00 eV at −3. One more state was run in that cell, but at a charge of −2, a carrier that was held in the first cell didn't stay localised there by our test, which can be too strict, so its energy is less sure. DD-RSH-CAM wasn't run in that cell, and its energies at those charges are given the same changes. Any other charge takes the change of the nearest one that was repeated without a trapped carrier. Where its own hole is spread and not trapped, that state takes the change of the one without it.", "As the Fermi level rises through the gap, the defect's charge seems to go from +1 to −1, then −2, then −3. (+1/−1) lies 1.87 eV above the valence-band top and 4.66 eV below the conduction-band bottom. It takes more than one electron at once (negative U), and there the charge 0 lies 0.15 eV higher. (−1/−2) lies 6.11 eV above the valence-band top and 0.41 eV below the conduction-band bottom. (−2/−3) isn't settled, and came out 6.14 eV above the valence-band top and 0.39 eV below the conduction-band bottom.", "Counting from the valence-band top, the study from r²SCAN's energies, in HSE06's gap of 5.4 eV, has (+1/−1) at 0.97 eV; (−1/−3) at 5.25 eV. That puts (+1/−1) 4.41 eV and (−1/−3) 0.12 eV below HSE06's conduction-band bottom. Not all of that study's levels are settled.", "At a charge of −1, it has 6 O at 1.92 to 2.26 Å, where Hf had 7 O at 2.05 to 2.26 Å (of which 1 O is now 2.74 Å away). At a charge of −2, with one unpaired electron and 49% of the atoms' spin on one Ga, it has 3 O at 1.90 to 1.98 Å, where Hf had 7 O at 2.05 to 2.26 Å (of which 4 O are now 2.57 to 2.73 Å away), and lies 0.3 Å off the site. At a charge of +1, it has 6 O at 1.90 to 2.43 Å, where Hf had 7 O at 2.05 to 2.26 Å (of which 1 O is now 3.20 Å away), and one O atom has moved 1.0 Å away from the defect's site, and two O have formed a bond of 1.43 Å. At a charge of −3, it has 4 O at 2.08 to 2.52 Å, where Hf had 7 O at 2.05 to 2.26 Å (of which 3 O are now 2.60 to 2.69 Å away).", "The defect's own relaxation in DD-RSH-CAM gained 0.09 eV at +1, 0.07 eV at 0, 0.04 eV at −1, 0.28 eV at −2 and 0.08 eV at −3.", "The following capture's numbers are only for information, and aren't settled, since one of its two states isn't counted as stable. At a charge of 0 the defect can capture an electron from the conduction-band bottom, which frees 4.81 eV. The atoms then move, by 3.2 amu^½ Å in mass-weighted distance, and give 1.56 eV to phonons, so the emission peaks at 3.25 eV. Of that relaxation, 0.36 eV is the correction for the cell's size, mostly for the ions' polarisation beyond it. The motion and its forces are only those within the cell. By the forces that set off that motion, the phonons' mean energy is 49 meV, and so the Huang–Rhys factor is 32. That makes the band 0.65 eV wide at half its height in the cold, and 0.76 eV at 300 K. The two states' parabolas cross 1.7 eV up, which is the classical barrier to capture without light. Any error in DD-RSH-CAM's gap passes into these energies. This capture is at the level (0/−1), 1.72 eV above the valence-band top and 4.81 eV below the conduction-band bottom. That isn't among the levels above, since the state at a charge of 0 misses being stable by 0.15 eV where it comes nearest. In that state, with one unpaired electron and 88% of the atoms' spin on one O, it has 6 O at 1.91 to 2.13 Å, where Hf had 7 O at 2.05 to 2.26 Å (of which 1 O is now 2.84 Å away), and lies 0.3 Å off the site.", "In the study in r²SCAN, the last electron at a charge of −2 is bound hardly more deeply, if at all, than one that traps itself in the perfect crystal, which gains 0.17 eV with its self-interaction avoided. So it may belong or pass to the host, and that charge may not be stable."]}, "run_times": ["HSE06 single point, with a search for lower states, in our DFT code (72 atoms): 23 s on one H200.", "HSE06 relaxation, with a search for lower states, in our DFT code (72 atoms): 20 s on one H200.", "HSE06 band edges of the host in our DFT code (12 atoms): 26 s on 16 vCPUs (AMD EPYC).", "HSE06 relaxation of the host's own cell in our DFT code (12 atoms): 180 s on 8 vCPUs (Intel Xeon).", "HSE06 band edges of the host in our DFT code (12 atoms): 40 s on 8 vCPUs (AMD EPYC).", "HSE06 relaxation, with a search for lower states, in our DFT code, 5 runs (72 atoms): 604 to 2,364 s each on 8 vCPUs (Intel Xeon).", "DD-RSH-CAM single point, with a search for lower states, in our DFT code (72 atoms): 27 s on one H200.", "DD-RSH-CAM relaxation, with a search for lower states, in our DFT code (72 atoms): 22 s on one H200.", "DD-RSH-CAM band edges of the host in our DFT code (12 atoms): 32 s on 16 vCPUs (AMD EPYC).", "DD-RSH-CAM relaxation of the host's own cell in our DFT code (12 atoms): 278 s on 8 vCPUs (Intel Xeon).", "DD-RSH-CAM band edges of the host in our DFT code (12 atoms): 132 s on 8 vCPUs (AMD EPYC).", "DD-RSH-CAM relaxation, with a search for lower states, in our DFT code, 5 runs (72 atoms): 1,034 to 5,251 s each on 8 vCPUs (AMD EPYC, Intel Xeon).", "HSE06 single point, with a search for lower states, in our DFT code (72 atoms): 259 s on 8 vCPUs (Intel Xeon).", "DD-RSH-CAM single point, with a search for lower states, in our DFT code (72 atoms): 499 s on 8 vCPUs (Intel Xeon).", "HSE06 single point of a reference in our DFT code, 2 runs (2 to 4 atoms): 37 to 61 s each on 8 vCPUs (AMD EPYC).", "r²SCAN single point, with a search for lower states, in our DFT code, 4 runs (72 atoms): 45 to 101 s each on 8 vCPUs (AMD EPYC, Intel Xeon).", "r²SCAN single point of a reference in our DFT code, 2 runs (2 to 4 atoms): 4 to 7 s each on 8 vCPUs (AMD EPYC).", "G₀W₀ of the host in our DFT code (12 atoms): 14 s on 16 vCPUs (AMD EPYC).", "G₀W₀ of a doped supercell in our DFT code, 2 runs (72 atoms): 82 to 89 s each on 16 vCPUs (Intel Xeon)."]}